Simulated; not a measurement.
{"series": "A surface atom desorbs with its end groups (the surface: bare InP(110); the earlier steps: 1 × HX on one In; what leaves with it: X; the atom: In)", "what_changes": "the halogen X", "about": "These values are gathered from the members' own records, and the series may have further members that aren't given here. A pair of members is compared in the methods that have both. The methods disagree on it if two put it in opposite orders, each by more than any stated margin, and it's otherwise too close to tell if one is within that margin. Signs are counted likewise. A percentage is null where the mean size is within the margin. Agreement between methods doesn't show that they're right.", "quantities": [{"quantity": "the reaction energy, in eV", "methods_and_checks": ["Plane-wave PAW DFT on slabs in the DFT code, with no zero-point terms. A learned potential proposed the structures, r²SCAN+rVV10 converged them, and any other method is a single point on those. This sort of step hasn't been checked against measurements. Where 17 saddles from the same search were set against experiments, mostly for small molecules on silicon and metals, r²SCAN+rVV10's energy from the gas was off by 0.38 eV on average (70% of their mean size), and too low in 16. RPBE has no dispersion term, so can put a state that dispersion binds, as it does a large adsorbed molecule, far too high. The methods' agreement is therefore also counted without it."], "members": [{"member": "Cl", "r²SCAN+rVV10": 2.95, "HSE06-D3(BJ)": 3.22, "rev-vdW-DF2": 2.2, "RPBE": 1.56, "ωB97M-V": 3.08}, {"member": "Br", "r²SCAN+rVV10": 2.98, "HSE06-D3(BJ)": 3.28, "rev-vdW-DF2": 2.24, "RPBE": 1.55, "ωB97M-V": 3.12}], "agreement": {"margin": 0.03, "all methods but RPBE": {"on_each_member's_sign": {"agree": 2, "disagree": 0}, "on_each_pair's_order": {"agree": 0, "disagree": 0, "too_close_to_tell": 1}}, "all methods": {"on_each_member's_sign": {"agree": 2, "disagree": 0}, "on_each_pair's_order": {"agree": 0, "disagree": 0, "too_close_to_tell": 1}}, "HSE06-D3(BJ) against r²SCAN+rVV10": {"on_each_member's_sign": {"agree": 2, "disagree": 0}, "on_each_pair's_order": {"agree": 0, "disagree": 0, "too_close_to_tell": 1}, "mean_difference": 0.285, "mean_absolute_difference_as_percent_of_the_mean_size": 9.6, "mean_absolute_difference_in_changes_between_members_as_percent_of_their_mean_size": null}, "rev-vdW-DF2 against r²SCAN+rVV10": {"on_each_member's_sign": {"agree": 2, "disagree": 0}, "on_each_pair's_order": {"agree": 0, "disagree": 0, "too_close_to_tell": 1}, "mean_difference": -0.745, "mean_absolute_difference_as_percent_of_the_mean_size": 25.1, "mean_absolute_difference_in_changes_between_members_as_percent_of_their_mean_size": null}, "ωB97M-V against r²SCAN+rVV10": {"on_each_member's_sign": {"agree": 2, "disagree": 0}, "on_each_pair's_order": {"agree": 0, "disagree": 0, "too_close_to_tell": 1}, "mean_difference": 0.135, "mean_absolute_difference_as_percent_of_the_mean_size": 4.6, "mean_absolute_difference_in_changes_between_members_as_percent_of_their_mean_size": null}, "RPBE against r²SCAN+rVV10": {"on_each_member's_sign": {"agree": 2, "disagree": 0}, "on_each_pair's_order": {"agree": 0, "disagree": 0, "too_close_to_tell": 1}, "mean_difference": -1.41, "mean_absolute_difference_as_percent_of_the_mean_size": 47.6, "mean_absolute_difference_in_changes_between_members_as_percent_of_their_mean_size": null}}}]}